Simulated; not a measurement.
{"formula": "RuZn3", "space_group": "I4/mmm", "property": "orbital make-up of the electronic states", "method": {"name": "r²SCAN, with Löwdin's projections of the states", "program": "our DFT code", "known_error": "In our tests on 61 crystals, our DFT code and VASP agreed within 0.05 eV on a centre and 1 point on a share nine times in ten, but another choice of orbitals often changes a share by 10 to 60% of itself, and typically moves a centre by 0.1 eV, or by 0.3 for an early metal's d and 0.7 for a metal's p."}, "notes": ["Our DFT code projects the states on free atoms' orbitals, made orthogonal by Löwdin's method, and our own script averages over energy, so counts and shares are approximate.", "A shell's centre is the mean energy of the middle 80% of its filled states, over all its element's atoms, and its marks are the means around their 10% and 90% points. Its count includes its share of the bonds, so a formally empty shell has one too.", "In our tests against measurement (in arXiv:1505.05245 and arXiv:2007.11150), r²SCAN put the d states of Zn and Cd 1.6 to 3.2 eV too high.", "Energies are from the Fermi level, and states are counted down to −12 eV, or −17 for Zn 3d. A shell may have gaps between its marks, so its centre is a mean and needn't be a level. Weight in a distant band can pull a mark far out, and the centre too.", "Densities of states are of both spins, and are converged to about 5%, except beside narrow peaks and in dips. Those at the Fermi level are averaged over about 0.1 eV, so beside a steep edge they take in its tail.", "The remaining notes are on the crystal's structure and ground state.", "r²SCAN can give a metal moments that are too large, or that the real one lacks, and can choose the wrong order."], "caution": "Some of these results are doubtful; see the notes after them.", "structure": {"cell": {"a": 3.714, "c": 15.666}, "sites": [["Ru", "4e", 0, 0, 0.1191], ["Zn", "4c", 0, 0.5, 0], ["Zn", "4d", 0, 0.5, 0.25], ["Zn", "4e", 0, 0, 0.3713]], "relaxed_in": "r²SCAN", "starting_structure": "a measured one from the Crystallography Open Database"}, "values": {"filled_shells": {"Ru 4d": {"electrons_per_atom": 8.0, "centre_eV": -2.37, "lower_mark_eV": -5.3, "upper_mark_eV": -1.0}, "Zn 3d": {"electrons_per_atom": 10.0, "centre_eV": -7.7, "lower_mark_eV": -8.3, "upper_mark_eV": -7.0}}, "states_at_the_fermi_level_per_eV_per_atom": 0.2, "mean_states_per_eV_per_atom_in_ranges_from_the_fermi_level": {"−1.5 to 0 eV": 0.45, "−0.3 to 0 eV": 0.19, "0 to 0.3 eV": 0.43, "0 to 1.5 eV": 0.38}, "shares_at_the_fermi_level_percent": {"Ru 4d": 48, "Zn 3d": 2, "the rest": 50}, "states_at_the_fermi_level_per_eV_per_atom_of_its_element": {"Ru 4d": 0.38, "Zn 3d": 0.004}}, "ground_state": {"method": "r²SCAN", "program": "our DFT code", "energy_above_hull_meV_per_atom": 0, "magnetic_order": "antiferromagnetic"}, "notes_on_the_results": {"notes": ["Within 1.5 eV of the Fermi level the density of states, per eV and atom and averaged over about 0.1 eV, is highest (1.00) at −1.15 eV. Within 1.5 eV of the Fermi level it is lowest (0.18) at −0.05 eV.", "The rest of the states lies in shells that aren't named, such as most elements' outer s, or in no orbital, as between the atoms. At the Fermi level it is so large that the named shells are a poor description. Most metals' empty p shells aren't projected on, so their neighbours' counts and shares take in part of that weight.", "The remaining notes are on the crystal's structure and ground state.", "Learned potentials relaxed some other structures of this formula and put them higher, and DFT didn't calculate them, so one may still be lower.", "The ground state leaves out spin–orbit coupling, which is strong on Ru, and can change or remove the moments, and with them the order and any gap."]}, "run_times": {"this_property": ["Our DFT code, r²SCAN single point with density of states (8 atoms, 10×10×10 k-mesh, 18×18×18 k-mesh for the density of states, spin-polarised): 43 s on 16 vCPUs (AMD EPYC)."]}}